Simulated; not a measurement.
{"formula": "LaPtSi", "space_group": "I4_1md", "property": "orbital make-up of the electronic states", "method": {"name": "r²SCAN, with Löwdin's projections of the states", "program": "our DFT code", "known_error": "In our tests on 61 crystals, our DFT code and VASP agreed within 0.05 eV on a centre and 1 point on a share nine times in ten, but another choice of orbitals often changes a share by 10 to 60% of itself, and typically moves a centre by 0.1 eV, or by 0.3 for an early metal's d and 0.7 for a metal's p."}, "notes": ["Our DFT code projects the states on free atoms' orbitals, made orthogonal by Löwdin's method, and our own script averages over energy, so counts and shares are approximate.", "A shell's centre is the mean energy of the middle 80% of its filled states, over all its element's atoms, and its marks are the means around their 10% and 90% points. Its count includes its share of the bonds, so a formally empty shell has one too.", "Energies are from the Fermi level, and states are counted down to −12 eV, or −17 for La 5d and Si 3p. A shell may have gaps between its marks, so its centre is a mean and needn't be a level. Weight in a distant band can pull a mark far out, and the centre too.", "Densities of states are of both spins, and are converged to about 5%, except beside narrow peaks and in dips. Those at the Fermi level are averaged over about 0.1 eV, so beside a steep edge they take in its tail.", "The rest of the states lies in shells that aren't named, such as most elements' outer s, or in no orbital, as between the atoms. Most metals' empty p shells aren't projected on, so their neighbours' counts and shares take in part of that weight.", "The d shell of La is wide enough to take in part of the neighbours' states, so its weight in the filled states and at the Fermi level can be too high.", "The f shell of La is empty in the free atom, so its count is mixed in from other states, and its weight in the filled states and at the Fermi level depends much on the projection.", "These states are calculated without spin–orbit coupling, which would split Pt 5d."], "values": {"filled_shells": {"La 5d": {"electrons_per_atom": 2.0, "centre_eV": -2.72, "lower_mark_eV": -7.2, "upper_mark_eV": -0.4}, "La 4f": {"electrons_per_atom": 0.2, "centre_eV": -1.99, "lower_mark_eV": -4.9, "upper_mark_eV": -0.2}, "Pt 5d": {"electrons_per_atom": 8.9, "centre_eV": -3.77, "lower_mark_eV": -5.1, "upper_mark_eV": -2.2}, "Si 3p": {"electrons_per_atom": 2.9, "centre_eV": -2.79, "lower_mark_eV": -5.4, "upper_mark_eV": -0.4}}, "states_at_the_fermi_level_per_eV_per_atom": 0.63, "mean_states_per_eV_per_atom_in_ranges_from_the_fermi_level": {"−1.5 to 0 eV": 0.67, "−0.3 to 0 eV": 0.56, "0 to 0.3 eV": 0.65, "0 to 1.5 eV": 0.61}, "shares_at_the_fermi_level_percent": {"Si 3p": 36, "La 5d": 35, "Pt 5d": 16, "La 4f": 5, "the rest": 8}, "states_at_the_fermi_level_per_eV_per_atom_of_its_element": {"La 5d": 0.65, "La 4f": 0.092, "Pt 5d": 0.29, "Si 3p": 0.68}}, "structure": {"cell": {"a": 4.274, "c": 14.598}, "sites": [["La", "4a", 0, 0, 0], ["Pt", "4a", 0, 0, 0.4124], ["Si", "4a", 0, 0, 0.5804]], "relaxed_in": "r²SCAN", "starting_structure": "a calculated one from the Materials Project"}, "ground_state": {"method": "r²SCAN", "program": "our DFT code", "energy_above_hull_meV_per_atom": 0, "magnetic_order": "none"}, "notes_on_the_results": {"notes": ["Within 1.5 eV of the Fermi level the density of states, per eV and atom and averaged over about 0.1 eV, is highest (0.88) at −0.85 eV. It stays above half of that from −1.43 to +1.28 eV. Within 1.5 eV of the Fermi level it is lowest (0.31) at the lower end of that range."]}, "run_times": {"this_property": ["Our DFT code, r²SCAN single point with density of states (6 atoms, 9×9×9 k-mesh, 16×16×16 k-mesh for the density of states): 24 s on 16 vCPUs (AMD EPYC)."]}}